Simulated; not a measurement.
{"formula": "Y3MgIr2PdZn2", "space_group": "Amm2", "property": "orbital make-up of the electronic states", "method": {"name": "r²SCAN, with Löwdin's projections of the states", "program": "our DFT code", "known_error": "In our tests on 61 crystals, our DFT code and VASP agreed within 0.05 eV on a centre and 1 point on a share nine times in ten, but another choice of orbitals often changes a share by 10 to 60% of itself, and typically moves a centre by 0.1 eV, or by 0.3 for an early metal's d and 0.7 for a metal's p."}, "notes": ["Our DFT code projects the states on free atoms' orbitals, made orthogonal by Löwdin's method, and our own script averages over energy, so counts and shares are approximate.", "A shell's centre is the mean energy of the middle 80% of its filled states, over all its element's atoms, and its marks are the means around their 10% and 90% points. Its count includes its share of the bonds, so a formally empty shell has one too.", "In our tests against measurement (in arXiv:1505.05245 and arXiv:2007.11150), r²SCAN put the d states of Zn and Cd 1.6 to 3.2 eV too high.", "Energies are from the Fermi level, and states are counted down to −12 eV, or −17 for Y 4d and Zn 3d. A shell may have gaps between its marks, so its centre is a mean and needn't be a level. Weight in a distant band can pull a mark far out, and the centre too.", "Densities of states are of both spins, and are converged to about 5%, except beside narrow peaks and in dips. Those at the Fermi level are averaged over about 0.1 eV, so beside a steep edge they take in its tail.", "The rest of the states lies in shells that aren't named, such as most elements' outer s, or in no orbital, as between the atoms. Most metals' empty p shells aren't projected on, so their neighbours' counts and shares take in part of that weight.", "The d shell of Y is wide enough to take in part of the neighbours' states, so its weight in the filled states and at the Fermi level can be too high.", "These states are calculated without spin–orbit coupling, which would split Ir 5d."], "structure": {"cell": {"a": 3.905, "b": 12.532, "c": 7.202}, "sites": [["Y", "2a", 0, 0, 0], ["Y", "4d", 0, 0.2128, 0.393], ["Mg", "2b", 0.5, 0, 0.3573], ["Ir", "4e", 0.5, 0.1654, 0.1004], ["Pd", "2a", 0, 0, 0.6073], ["Zn", "4e", 0.5, 0.1279, 0.7198]], "relaxed_in": "r²SCAN", "starting_structure": "a calculated one from the Open Quantum Materials Database"}, "values": {"filled_shells": {"Y 4d": {"electrons_per_atom": 2.2, "centre_eV": -2.63, "lower_mark_eV": -4.9, "upper_mark_eV": -0.4}, "Ir 5d": {"electrons_per_atom": 8.3, "centre_eV": -2.48, "lower_mark_eV": -3.6, "upper_mark_eV": -1.5}, "Pd 4d": {"electrons_per_atom": 9.5, "centre_eV": -3.49, "lower_mark_eV": -4.5, "upper_mark_eV": -2.6}, "Zn 3d": {"electrons_per_atom": 10.0, "centre_eV": -7.31, "lower_mark_eV": -7.4, "upper_mark_eV": -7.2}}, "states_at_the_fermi_level_per_eV_per_atom": 0.63, "mean_states_per_eV_per_atom_in_ranges_from_the_fermi_level": {"−1.5 to 0 eV": 0.43, "−0.3 to 0 eV": 0.53, "0 to 0.3 eV": 0.61, "0 to 1.5 eV": 0.6}, "shares_at_the_fermi_level_percent": {"Y 4d": 44, "Ir 5d": 14, "Pd 4d": 2, "the rest": 39}, "states_at_the_fermi_level_per_eV_per_atom_of_its_element": {"Y 4d": 0.85, "Ir 5d": 0.4, "Pd 4d": 0.12, "Zn 3d": 0.01}}, "ground_state": {"method": "r²SCAN", "program": "our DFT code", "energy_above_hull_meV_per_atom": 0, "magnetic_order": "none"}, "notes_on_the_results": {"notes": ["Within 1.5 eV of the Fermi level the density of states, per eV and atom and averaged over about 0.1 eV, is highest (0.69) at −1.45 eV. Within 1.5 eV of the Fermi level it is lowest (0.21) at −0.55 eV."]}, "run_times": {"this_property": ["Our DFT code, r²SCAN single point with density of states (9 atoms, 324 k-points, 2,057-point k-mesh for the density of states): 42 s on 16 vCPUs (AMD EPYC)."]}}